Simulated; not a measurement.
{"formula": "AlRhSe3", "space_group": "Pnma", "property": "refractive index and optical absorption", "method": {"name": "r²SCAN by independent particles, moved to HSE06's gap, without excitons, local fields, phonons or spin–orbit coupling", "program": "dft", "known_error": "In our tests on 54 crystals with direct gaps over 1.2 eV, it missed the refractive index measured below the gap by 3% on average, while Abbe numbers were about a quarter too high, and absorption near the edge was often only half the measured."}, "notes": ["The onsets share the error of HSE06's gap. In our tests on 13 compounds of Ru, Rh or Os without moments, to which it gave under 2.3 eV, HSE06's gap was always wider than the measured one, by 0.35 eV on average.", "The remaining notes are on the crystal's structure and ground state.", "The gap in r²SCAN is typically 20 to 30% too narrow, by our tests."], "values": {"refractive_index_at_long_wavelengths": 2.88, "electronic_permittivity": 8.28, "refractive_index_at_589_nm": 3.38, "refractive_index_at_589_nm_by_polarisation": {"along a": 3.31, "along b": 3.54, "along c": 3.28}, "birefringence_at_long_wavelengths": 0.212, "birefringence_at_589_nm": 0.263, "abbe_number": null, "onset_of_direct_absorption_at_1_per_μm_eV": 2.35, "onset_above_band_gap_eV": 0.22, "onset_of_direct_absorption_at_10_per_μm_eV": 2.5, "direct_absorption_at_589_nm_per_μm": 0, "efficiency_of_an_ideal_solar_cell_0.5_μm_thick_by_direct_absorption_percent": 15.3}, "structure": {"cell": {"a": 10.104, "b": 3.773, "c": 12.385}, "sites": [["Al", "4c", 0.2363, 0.25, 0.2066], ["Rh", "4c", 0.4062, 0.25, 0.8918], ["Se", "4c", 0.2624, 0.25, 0.396], ["Se", "4c", 0.4056, 0.25, 0.6839], ["Se", "4c", 0.4322, 0.25, 0.0925]], "relaxed_in": "r²SCAN", "starting_structure": "a guess, made by putting other elements into another crystal's structure, and relaxing or resizing it with learned potentials"}, "ground_state": {"method": "r²SCAN", "program": "dft", "energy_above_hull_meV_per_atom": 2, "magnetic_order": "none"}, "notes_on_the_results": {"notes": ["Every transition is moved up by 0.81 eV, which makes the least direct gap 2.17 eV, as in HSE06. The band gap in HSE06 is 2.12 eV, and without phonons nothing is absorbed between the two.", "The transition across r²SCAN's least direct gap, at Γ, is weak: its Kane energy 2|p|²/m is 0.17 eV, as a mean over polarisations (0.52 along a, 0.00 along b and 0.00 along c). The first transition at that point whose mean Kane energy is 1 eV or more lies 0.87 eV higher.", "Some polarisation reaches 1 per μm at 2.21 eV, and at 2.42 eV all of them do, a spread of 0.20 eV. By axis, it is first reached at 2.21 eV along a, 2.37 eV along b and 2.42 eV along c.", "Up to 9 eV, the mean ε₂, smoothed by 0.1 eV, has peaks of 13 at 3.4 eV and 7.9 at 5.0 eV.", "The mean index rises by 0.8097 from 656 to 486 nm, for an Abbe number of 2.9, which doesn't count, since the crystal absorbs at or near those wavelengths.", "Sunlight (AM1.5G) offers 12.0 mA/cm² above the band gap of 2.12 eV, of which a film 500 nm thick on a mirror, with no reflection at its front, absorbs 9.1. With only the radiative loss of a perfect absorber with that gap, a film's efficiency would be 15.3%."]}, "run_times": {"this_property": ["HSE06 single point with band energies (20 atoms, 63 k-points, bands at 11 k-points): 58 s on 32 vCPUs (AMD EPYC).", "r²SCAN single point with independent-particle optics (20 atoms, 40 k-points, 20-point k-mesh for the optics, 243 bands, k·p interpolation between the k-points): 3.0 min on 4 vCPUs (AMD EPYC).", "r²SCAN single point with independent-particle optics (20 atoms, 40 k-points, 1 k-point for the optics, 50 empty bands): 50 s on 4 vCPUs (AMD EPYC).", "Together these used 46 vCPU-minutes."]}}